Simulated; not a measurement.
{"formula": "BaCaMg10", "space_group": "Pmmm", "property": "orbital make-up of the electronic states", "method": {"name": "r²SCAN, with Löwdin's projections of the states", "program": "our DFT code", "known_error": "In our tests on 61 crystals, our DFT code and VASP agreed within 0.05 eV on a centre and 1 point on a share nine times in ten, but another choice of orbitals often changes a share by 10 to 60% of itself, and typically moves a centre by 0.1 eV, or by 0.3 for an early metal's d and 0.7 for a metal's p."}, "notes": ["Our DFT code projects the states on free atoms' orbitals, made orthogonal by Löwdin's method, and our own script averages over energy, so counts and shares are approximate.", "A shell's centre is the mean energy of the middle 80% of its filled states, over all its element's atoms, and its marks are the means around their 10% and 90% points. Its count includes its share of the bonds, so a formally empty shell has one too.", "Energies are from the Fermi level, and states are counted down to −17 eV. A shell may have gaps between its marks, so its centre is a mean and needn't be a level. Weight in a distant band can pull a mark far out, and the centre too.", "Densities of states are of both spins, and are converged to about 5%, except beside narrow peaks and in dips. Those at the Fermi level are averaged over about 0.1 eV, so beside a steep edge they take in its tail.", "The empty d shells of Ba and Ca are projected on for the shares, and not for the counts.", "The d shells of Ba and Ca are wide enough to take in part of the neighbours' states, so their weight at the Fermi level can be too high.", "These states are calculated without spin–orbit coupling, which would split Ba 5p."], "caution": "Some of these results are doubtful; see the notes after them.", "values": {"filled_shells": {"Ba 5p": {"electrons_per_atom": 6.0, "centre_eV": -13.93, "lower_mark_eV": -14.0, "upper_mark_eV": -13.9}}, "states_at_the_fermi_level_per_eV_per_atom": 0.58, "mean_states_per_eV_per_atom_in_ranges_from_the_fermi_level": {"−1.5 to 0 eV": 0.51, "−0.3 to 0 eV": 0.62, "0 to 0.3 eV": 0.51, "0 to 1.5 eV": 0.48}, "shares_at_the_fermi_level_percent": {"Ba 5d": 21, "Ca 3d": 12, "the rest": 67}, "states_at_the_fermi_level_per_eV_per_atom_of_its_element": {"Ba 5d": 1.48, "Ca 3d": 0.81}}, "structure": {"cell": {"a": 5.026, "b": 6.192, "c": 10.772}, "sites": [["Ba", "1a", 0, 0, 0], ["Ca", "1g", 0, 0.5, 0.5], ["Mg", "1d", 0.5, 0, 0.5], ["Mg", "1f", 0.5, 0.5, 0], ["Mg", "2q", 0, 0, 0.342], ["Mg", "2r", 0, 0.5, 0.1774], ["Mg", "4v", 0.5, 0.2526, 0.2558]], "relaxed_in": "r²SCAN", "starting_structure": "a calculated one from the Alexandria database"}, "ground_state": {"method": "r²SCAN", "program": "our DFT code", "energy_above_hull_meV_per_atom": 44, "magnetic_order": "none"}, "notes_on_the_results": {"notes": ["Within 1.5 eV of the Fermi level the density of states, per eV and atom and averaged over about 0.1 eV, is highest (0.64) at −0.15 eV. Within 1.5 eV of the Fermi level it is lowest (0.34) at +0.70 eV.", "The rest of the states lies in shells that aren't named, such as most elements' outer s, or in no orbital, as between the atoms. At the Fermi level it is so large that the named shells are a poor description. Most metals' empty p shells aren't projected on, so their neighbours' counts and shares take in part of that weight."]}, "run_times": {"this_property": ["Our DFT code, r²SCAN single point with density of states, 2 runs (12 atoms, 168 k-points, 858-point k-mesh for the density of states): 31 to 32 s each on 16 vCPUs (AMD EPYC).", "Of these, the runs added for the analysis of the shells (methods run: r²SCAN) used 8.5 vCPU-minutes.", "Of these, the runs added for the analysis of the Fermi level (methods run: r²SCAN) used 8.3 vCPU-minutes.", "A calculation may also rest on runs that weren't added for it."]}}